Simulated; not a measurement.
{"material": "Pm-3m Ba₃SnO(110) on Fm-3m NbC(100)", "family": "joints between two conductors", "design": {"substrate": "NbC", "film": "Ba3SnO", "fit": 1}, "method": "One abrupt interface between two stoichiometric slabs in vacuum, at 0 K, with the film strained to the substrate. Indices are on the axes of each space group's standard setting. Each crystal was relaxed beforehand in r²SCAN+rVV10 in VASP. The learned potential PET-MAD ranked its faces and endings, and with D3 chose the arrangement, and but for magnetic metals and some other magnets set the film's thinning and inner displacements and each slab's far face, which DFT holds as they are. r²SCAN+rVV10 in our DFT code (PAW, 480 eV, dipole correction) relaxed up to 6 Å on each side of the interface, and the same atoms of each slab alone, for up to three pairs of endings. The values are those of the pair with the highest work of separation less the cost of its two cuts, which is the potential's less what the bare slabs gain in DFT.", "check_against_measurements": {"summary": "The works were compared with published values for 30 pairs. The 6 pairs of solid elements, whose values rest on estimated surface energies, were 0.27 J/m² off (root mean square), but the 24 of a metal on a carbide, nitride or boride, mostly measured as liquid drops and then raised by 28% (the median by which the solid metals' calculated surface energies exceed their liquids' measured surface tensions), were 1.3 J/m² too high on average, and their differences hardly beat predicting none (1.15 against 1.26 J/m²). The work functions of 41 faces, nearly all of elements, were 0.31 eV off, and 0.11 eV too low on average. Works between other compounds, and the distance, are unchecked. About a fifth of the library was added after this comparison: most of its magnets, ordered alloys and semimetals, every crystal of over 24 atoms, and those with Pr, Nd or a noble gas.", "properties": {"work of separation": {"bar": "missed, with an error in a change of 1.18 J/m², against a bar of 0.45 and 1.44 for predicting no change", "least_change_taken_as_resolved": "1.45 J/m²"}, "contact potential": {"bar": "missed, with an error in a change of 0.41 eV, against a bar of 0.30 and 0.82 for predicting no change", "least_change_taken_as_resolved": "0.45 eV"}}}, "warnings": ["Nothing tests how far the two crystals would react in time, or whether this interface could be grown. Other faces, endings or oxygen contents can give very different values."], "caution": "Some of these results are doubtful; see the notes after them.", "substrate": {"formula": "NbC", "space_group": "Fm-3m", "lattice_lengths_A": [4.475, 4.475, 4.475], "face": "(100)", "cells_in_the_ending": 1, "outer_planes_before_relaxing": "NbC, NbC at 2.2 Å", "on_the_relaxed_bare_face": "each element's outermost atom lies at a depth of 0.0 Å for C and 0.2 Å for Nb", "bare_work_function_eV": 3.7}, "film": {"formula": "Ba3SnO", "space_group": "Pm-3m", "lattice_lengths_A": [5.438, 5.438, 5.438], "face": "(110)", "cells_in_the_ending": 1, "outer_planes_before_relaxing": "Ba, BaSnO at 1.9 Å (the cut goes through a plane of Ba₂, and leaves it partly filled, with Ba)", "on_the_relaxed_bare_face": "each element's outermost atom lies at a depth of 0.0 Å for Ba, 1.4 Å for O and 1.8 Å for Sn", "note": "The lattice lengths are the unstrained crystal's, and the bare levels the strained film's.", "bare_work_function_eV": 1.93}, "fit": "3 cells of Ba₃SnO(110) on 12 of NbC(100), with [1-11] along [011], in 120.2 Å² and 189 atoms; the film is strained by +0.8% and −5.0% in the plane and +1.6% along its normal", "values": {"work_of_separation_J_per_m2": 0.82, "shortest_distance_across_A": 2.91, "contact_potential_eV": -1.77}, "standard_errors": {}, "definitions": {"work_of_separation_J_per_m2": "The energy to part the interface into two relaxed slabs, with the film still strained.", "shortest_distance_across_A": "The shortest distance between an atom of the substrate and one of the film.", "contact_potential_eV": "The film's work function less the substrate's, on the bare faces that join."}, "search": ["the learned potential PET-MAD, with D3's dispersion, relaxed 32 placings, and has a work of separation of 0.77 J/m² for this one", "NbC ends, before relaxing and in one cell of its face, in NbC, NbC at 2.2 Å", "Ba₃SnO ends, before relaxing and in one cell of its face, in Ba, BaSnO at 1.9 Å (the cut goes through a plane of Ba₂, and leaves it partly filled, with Ba)"], "other_endings": [], "bonding": "shortest distance across 2.91 Å (Ba–C, the film's atom first); contacts within 1.17 times their covalent radii and 0.7 Å of both atoms' shortest: Ba–C 5.0 per nm² at 2.91–3.32 Å, Ba–Nb 5.0 per nm² at 3.23–3.95 Å", "structure": {"cell_A": [[9.493, 0.0, 0.0], [0.0, 12.657, 0.0], [0.0, 0.0, 38.4]], "symbols": "Nb C Nb C Nb C Nb C Nb C Nb C Nb C Nb C Nb C Nb C Nb C Nb C Nb C Nb C Nb C Nb C Nb C Nb C Nb C Nb C Nb C Nb C Nb C Nb C Nb C Nb C Nb C Nb C Nb C Nb C Nb C Nb C Nb C Nb C Nb C Nb C Nb C Nb C Nb C Nb C Nb C Nb C Nb C Nb C Nb C Nb C Nb C Nb C Nb C Nb C Nb C Nb C Nb C Nb C Nb C Nb C Nb C Nb C Nb C Nb C Nb C Nb C Nb C Nb C Nb C Nb C Nb C Nb C Nb C Nb C Nb C Nb C Ba Ba Sn O Ba Ba Ba Sn O Ba Ba Ba Sn O Ba Ba Ba Sn O Ba Ba Ba Sn O Ba Ba Ba Sn O Ba Ba Ba Sn O Ba Ba Ba Sn O Ba Ba Ba Sn O Ba", "substrate_atoms": 144, "positions_from_the_learned_potential_A": [[1.59, 1.58, 6.99], [0.0, 0.0, 6.77], [0.0, 12.66, 9.11], [1.58, 1.58, 9.05], [1.58, 1.58, 11.3], [0.0, 0.0, 11.3], [0.0, 0.0, 13.63], [1.58, 1.58, 13.55], [1.57, 1.59, 15.78], [9.49, 0.0, 15.86], [9.48, 0.01, 17.92], [1.58, 1.59, 18.22], [1.59, 4.75, 6.99], [0.0, 3.16, 6.77], [0.0, 3.16, 9.11], [1.58, 4.75, 9.05], [1.58, 4.75, 11.3], [0.0, 3.16, 11.3], [0.0, 3.16, 13.62], [1.59, 4.74, 13.52], [1.59, 4.72, 15.72], [9.49, 3.16, 15.84], [9.48, 3.18, 17.92], [1.58, 4.76, 18.11], [1.59, 7.91, 6.99], [0.0, 6.33, 6.77], [0.0, 6.33, 9.11], [1.58, 7.91, 9.05], [1.58, 7.91, 11.3], [0.0, 6.33, 11.3], [9.49, 6.33, 13.58], [1.58, 7.91, 13.51], [1.58, 7.92, 15.7], [0.01, 6.33, 15.76], [0.04, 6.31, 17.79], [1.58, 7.91, 18.08], [1.59, 11.08, 6.99], [0.0, 9.49, 6.77], [0.0, 9.49, 9.11], [1.58, 11.07, 9.05], [1.58, 11.08, 11.3], [0.0, 9.49, 11.3], [9.49, 9.51, 13.62], [1.58, 11.08, 13.53], [1.58, 11.08, 15.76], [0.0, 9.49, 15.82], [0.01, 9.47, 17.86], [1.58, 11.07, 18.12], [4.75, 1.58, 6.99], [3.17, 0.0, 6.77], [3.17, 12.66, 9.11], [4.75, 1.58, 9.05], [4.75, 1.58, 11.3], [3.16, 0.0, 11.3], [3.16, 0.01, 13.62], [4.75, 1.58, 13.53], [4.76, 1.59, 15.76], [3.16, 0.01, 15.83], [3.17, 0.0, 17.88], [4.75, 1.58, 18.12], [4.75, 4.75, 6.99], [3.17, 3.16, 6.77], [3.17, 3.16, 9.11], [4.75, 4.75, 9.05], [4.75, 4.75, 11.3], [3.16, 3.16, 11.3], [3.17, 3.16, 13.63], [4.75, 4.74, 13.53], [4.74, 4.75, 15.74], [3.17, 3.16, 15.84], [3.15, 3.19, 17.89], [4.74, 4.75, 18.2], [4.75, 7.91, 6.99], [3.17, 6.33, 6.77], [3.17, 6.33, 9.11], [4.75, 7.91, 9.05], [4.75, 7.91, 11.3], [3.16, 6.33, 11.3], [3.17, 6.33, 13.6], [4.75, 7.91, 13.52], [4.76, 7.9, 15.71], [3.16, 6.33, 15.8], [3.14, 6.34, 17.84], [4.74, 7.91, 18.11], [4.75, 11.08, 6.99], [3.17, 9.49, 6.77], [3.17, 9.49, 9.11], [4.75, 11.07, 9.05], [4.75, 11.08, 11.3], [3.16, 9.49, 11.3], [3.16, 9.51, 13.6], [4.75, 11.08, 13.52], [4.75, 11.08, 15.73], [3.17, 9.49, 15.78], [3.18, 9.46, 17.81], [4.73, 11.06, 18.12], [7.91, 1.58, 6.99], [6.33, 0.0, 6.77], [6.33, 12.66, 9.11], [7.91, 1.58, 9.05], [7.91, 1.58, 11.3], [6.33, 0.0, 11.3], [6.33, 0.01, 13.63], [7.91, 1.58, 13.53], [7.92, 1.58, 15.75], [6.33, 12.65, 15.84], [6.33, 12.63, 17.9], [7.89, 1.59, 18.15], [7.91, 4.75, 6.99], [6.33, 3.16, 6.77], [6.33, 3.16, 9.11], [7.91, 4.75, 9.05], [7.91, 4.75, 11.3], [6.33, 3.16, 11.3], [6.33, 3.16, 13.61], [7.91, 4.74, 13.52], [7.92, 4.75, 15.72], [6.33, 3.17, 15.79], [6.35, 3.2, 17.84], [7.92, 4.76, 18.1], [7.91, 7.91, 6.99], [6.33, 6.33, 6.77], [6.33, 6.33, 9.11], [7.91, 7.91, 9.05], [7.91, 7.91, 11.3], [6.33, 6.33, 11.3], [6.33, 6.34, 13.61], [7.92, 7.91, 13.52], [7.9, 7.92, 15.74], [6.34, 6.32, 15.8], [6.33, 6.33, 17.85], [7.91, 7.9, 18.14], [7.91, 11.08, 6.99], [6.33, 9.49, 6.77], [6.33, 9.49, 9.11], [7.91, 11.07, 9.05], [7.91, 11.08, 11.3], [6.33, 9.49, 11.3], [6.34, 9.5, 13.62], [7.91, 11.08, 13.54], [7.92, 11.07, 15.77], [6.33, 9.49, 15.82], [6.31, 9.48, 17.88], [7.91, 11.07, 18.2], [2.45, 10.68, 31.63], [8.15, 10.09, 30.44], [5.08, 12.07, 29.89], [0.75, 11.91, 30.21], [8.26, 0.47, 28.26], [1.86, 11.11, 28.01], [5.18, 12.07, 26.19], [8.33, 9.96, 26.19], [6.76, 1.53, 26.19], [1.92, 11.15, 24.28], [8.36, 0.44, 24.1], [8.01, 10.39, 21.35], [5.11, 12.04, 22.59], [0.62, 12.03, 22.18], [2.39, 10.7, 20.85], [5.62, 2.25, 31.63], [1.82, 1.65, 30.44], [8.25, 3.63, 29.89], [3.92, 3.48, 30.21], [1.93, 4.69, 28.26], [5.03, 2.67, 28.01], [8.34, 3.64, 26.19], [2.0, 1.52, 26.19], [0.43, 5.75, 26.19], [5.03, 2.72, 24.24], [1.91, 4.58, 24.1], [1.61, 1.73, 21.35], [8.22, 3.66, 22.52], [3.65, 3.46, 22.12], [5.6, 2.09, 20.82], [8.78, 6.46, 31.63], [4.98, 5.87, 30.44], [1.92, 7.85, 29.89], [7.08, 7.7, 30.21], [5.09, 8.91, 28.26], [8.19, 6.89, 28.01], [2.01, 7.85, 26.19], [5.17, 5.74, 26.19], [3.59, 9.97, 26.19], [8.25, 6.99, 24.28], [5.22, 8.79, 23.93], [4.48, 5.61, 21.22], [1.94, 7.79, 22.61], [7.12, 8.1, 22.26], [8.53, 6.68, 20.82]], "relaxed_positions_A": [[1.59, 1.58, 6.99], [0.0, 0.0, 6.77], [0.0, 12.66, 9.11], [1.58, 1.58, 9.05], [1.58, 1.58, 11.3], [0.0, 0.0, 11.3], [-0.0, 0.01, 13.58], [1.58, 1.58, 13.53], [1.58, 1.58, 15.74], [9.49, -0.0, 15.83], [9.48, 0.0, 17.9], [1.58, 1.59, 18.18], [1.59, 4.75, 6.99], [0.0, 3.16, 6.77], [0.0, 3.16, 9.11], [1.58, 4.75, 9.05], [1.58, 4.75, 11.3], [0.0, 3.16, 11.3], [-0.0, 3.17, 13.57], [1.58, 4.75, 13.51], [1.59, 4.72, 15.71], [9.49, 3.16, 15.81], [9.48, 3.19, 17.89], [1.58, 4.76, 18.06], [1.59, 7.91, 6.99], [0.0, 6.33, 6.77], [0.0, 6.33, 9.11], [1.58, 7.91, 9.05], [1.58, 7.91, 11.3], [0.0, 6.33, 11.3], [9.5, 6.33, 13.55], [1.58, 7.91, 13.5], [1.57, 7.92, 15.69], [0.01, 6.32, 15.75], [0.03, 6.32, 17.78], [1.58, 7.9, 18.04], [1.59, 11.08, 6.99], [0.0, 9.49, 6.77], [0.0, 9.49, 9.11], [1.58, 11.07, 9.05], [1.58, 11.08, 11.3], [0.0, 9.49, 11.3], [9.5, 9.5, 13.56], [1.58, 11.08, 13.51], [1.57, 11.08, 15.73], [0.0, 9.49, 15.8], [0.01, 9.47, 17.87], [1.59, 11.06, 18.07], [4.75, 1.58, 6.99], [3.17, 0.0, 6.77], [3.17, 12.66, 9.11], [4.75, 1.58, 9.05], [4.75, 1.58, 11.3], [3.16, 0.0, 11.3], [3.17, -0.01, 13.57], [4.75, 1.58, 13.51], [4.74, 1.6, 15.74], [3.17, 0.01, 15.81], [3.18, 0.0, 17.87], [4.76, 1.57, 18.07], [4.75, 4.75, 6.99], [3.17, 3.16, 6.77], [3.17, 3.16, 9.11], [4.75, 4.75, 9.05], [4.75, 4.75, 11.3], [3.16, 3.16, 11.3], [3.17, 3.16, 13.57], [4.75, 4.74, 13.52], [4.74, 4.75, 15.71], [3.16, 3.16, 15.81], [3.15, 3.19, 17.88], [4.74, 4.75, 18.18], [4.75, 7.91, 6.99], [3.17, 6.33, 6.77], [3.17, 6.33, 9.11], [4.75, 7.91, 9.05], [4.75, 7.91, 11.3], [3.16, 6.33, 11.3], [3.16, 6.33, 13.56], [4.75, 7.91, 13.51], [4.76, 7.9, 15.7], [3.16, 6.33, 15.78], [3.14, 6.34, 17.84], [4.74, 7.91, 18.08], [4.75, 11.08, 6.99], [3.17, 9.49, 6.77], [3.17, 9.49, 9.11], [4.75, 11.07, 9.05], [4.75, 11.08, 11.3], [3.16, 9.49, 11.3], [3.17, 9.5, 13.56], [4.75, 11.08, 13.51], [4.74, 11.08, 15.71], [3.17, 9.49, 15.77], [3.18, 9.45, 17.81], [4.74, 11.06, 18.07], [7.91, 1.58, 6.99], [6.33, 0.0, 6.77], [6.33, 12.66, 9.11], [7.91, 1.58, 9.05], [7.91, 1.58, 11.3], [6.33, 0.0, 11.3], [6.33, 0.0, 13.57], [7.91, 1.58, 13.52], [7.91, 1.58, 15.73], [6.33, 12.65, 15.8], [6.33, 12.63, 17.87], [7.89, 1.59, 18.09], [7.91, 4.75, 6.99], [6.33, 3.16, 6.77], [6.33, 3.16, 9.11], [7.91, 4.75, 9.05], [7.91, 4.75, 11.3], [6.33, 3.16, 11.3], [6.33, 3.15, 13.57], [7.91, 4.74, 13.5], [7.9, 4.75, 15.71], [6.33, 3.17, 15.78], [6.35, 3.21, 17.83], [7.92, 4.76, 18.06], [7.91, 7.91, 6.99], [6.33, 6.33, 6.77], [6.33, 6.33, 9.11], [7.91, 7.91, 9.05], [7.91, 7.91, 11.3], [6.33, 6.33, 11.3], [6.33, 6.33, 13.56], [7.91, 7.91, 13.51], [7.91, 7.92, 15.71], [6.33, 6.33, 15.78], [6.33, 6.34, 17.84], [7.91, 7.9, 18.12], [7.91, 11.08, 6.99], [6.33, 9.49, 6.77], [6.33, 9.49, 9.11], [7.91, 11.07, 9.05], [7.91, 11.08, 11.3], [6.33, 9.49, 11.3], [6.32, 9.5, 13.57], [7.91, 11.08, 13.52], [7.92, 11.06, 15.73], [6.33, 9.49, 15.81], [6.31, 9.47, 17.87], [7.91, 11.07, 18.15], [2.47, 10.68, 31.71], [8.16, 10.09, 30.52], [5.1, 12.07, 29.97], [0.77, 11.91, 30.29], [8.27, 0.47, 28.34], [1.88, 11.11, 28.09], [5.2, 12.07, 26.27], [8.35, 9.96, 26.27], [6.78, 1.53, 26.27], [1.93, 11.14, 24.31], [8.36, 0.43, 24.16], [7.99, 10.4, 21.4], [5.08, 12.07, 22.72], [0.61, 12.04, 22.24], [2.4, 10.71, 20.86], [5.64, 2.24, 31.71], [1.84, 1.65, 30.52], [8.27, 3.63, 29.97], [3.94, 3.47, 30.29], [1.95, 4.69, 28.34], [5.05, 2.67, 28.09], [8.36, 3.63, 26.27], [2.02, 1.52, 26.27], [0.45, 5.75, 26.27], [5.05, 2.72, 24.27], [1.94, 4.6, 24.16], [1.6, 1.77, 21.39], [8.19, 3.68, 22.64], [3.66, 3.48, 22.18], [5.59, 2.07, 20.82], [8.8, 6.46, 31.71], [5.0, 5.87, 30.52], [1.94, 7.85, 29.97], [7.1, 7.69, 30.29], [5.11, 8.91, 28.34], [8.21, 6.89, 28.09], [2.03, 7.85, 26.27], [5.19, 5.74, 26.27], [3.61, 9.97, 26.27], [8.28, 7.0, 24.32], [5.22, 8.78, 23.99], [4.48, 5.64, 21.24], [1.93, 7.81, 22.65], [7.13, 8.1, 22.31], [8.54, 6.66, 20.84]], "largest_force_eV_per_A": 0.032}, "notes_on_the_results": {"warnings": ["Ba₃SnO has few states at its Fermi level, which its faces, strain or doping can therefore move, and it's calculated without spin–orbit coupling.", "The joined cell has rearranged, moving an atom of Ba in Ba₃SnO by 1.3 Å, and another search could end elsewhere.", "The crystals have begun to react or mix, and the values include that. These atoms have lost at least half of their shortest bonds to their own crystal, and are bonded to the other: 1 Ba of Ba₃SnO (from O to C)."]}, "run_times": ["structure search with the learned potential PET-MAD and D3 (189 atoms): 245 s on 16 vCPUs (Intel Xeon).", "r²SCAN+rVV10 relaxation of a slab in our DFT code, 2 runs (45 to 189 atoms): 152 to 3,495 s each on 16 vCPUs (AMD EPYC).", "r²SCAN+rVV10 single point of a slab in our DFT code (189 atoms): 3,339 s on 60 vCPUs (Intel Xeon).", "r²SCAN+rVV10 relaxation of a slab in our DFT code (144 atoms): 64 s on 16 vCPUs (AMD EPYC).", "r²SCAN+rVV10 single point of a slab in our DFT code (144 atoms): 57 s on 60 vCPUs (AMD EPYC).", "r²SCAN+rVV10 single point of a slab in our DFT code (45 atoms): 227 s on 16 vCPUs (AMD EPYC)."]}